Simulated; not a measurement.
{"material": "amorphous As₃₉Se₅₅S₆", "family": "selector and phase-change alloys", "design": {"base": "Se", "second": "As", "second_percent": 39, "third": "S", "third_percent": 6, "fourth": null, "fourth_percent": 0}, "nominal_atomic_percent": {"As": 39.0, "S": 6.0, "Se": 55.0}, "method": "One cell of this glass, which learned potentials quenched from the melt and DFT then relaxed. One cell's values scatter about the glass's. The melts were cooled under a load, which was chosen to bring six trial glasses near their measured densities. So fast a quench leaves more disorder than a real glass has, and the composition may really crystallise or unmix. VASP then calculated the cells in r²SCAN+rVV10 at one k-point, without spin. A cell counts as relaxed if no force is over 0.15 eV/Å. A learned potential proposes how the ions follow a strain or a field, and directions in which it slides are pinned. That can leave one cell's modulus a fifth too high. The moduli are Voigt's averages, an upper bound. Neighbours are counted within 0.4 Å of the sum of their covalent radii but not across four-membered rings, and their means are over the atoms. The mean bond length averages each kind of bond's median. The formation energy is from the elements' crystals and molecules, whose runs had their own cutoff and k-meshes, with no correction. The electrons' responses are plain r²SCAN's. The spectrum is of independent electrons on a finer mesh, with the empty bands raised by HSE06's shift. Tauc's line is fitted where α is 100,000 to 400,000 per cm. The index is at 1550 nm, from that spectrum alone. The index leaves out the defects' absorption, below the Tauc gap or under 0.25 eV in r²SCAN. A nearly gapless cell's index can be a fifth from the others'.", "check_against_measurements": {"summary": "Against measurements on chalcogenide films and glasses, this method's mean error, and its root-mean-square error in a change, were: density 3% low and 4% (32 cases, and 1 with no value); Young's modulus 14% low and 20% (32 cases); index 7% high and 11% (18 cases); dielectric constant κ 4% high and 24% (8 cases, and 2 with no value); Tauc gap 22% low and 29% (27 cases). Over amorphous materials of all sorts, they were 1% high and 2% for 50 bond lengths, and 1% high and 13% for 53 coordination numbers. Between like materials the Tauc gap did no better than predicting no change. There were too few cases to judge dielectric constant κ. No formation energy or thermal conductivity was compared.", "properties": {"density": {"bar": "met", "least_change_taken_as_resolved": "10%"}, "Young's modulus": {"bar": "missed, with an error in a change of 20%, against a bar of 13% and 44% for predicting no change", "least_change_taken_as_resolved": "22%"}, "refractive index": {"bar": "missed, with an error in a change of 11%, against a bar of 3.5% and 22% for predicting no change", "least_change_taken_as_resolved": "13%"}, "mean bond length": {"bar": "missed, with an error in a change of 2.7% among films, against a bar of 2% and 22% for predicting no change", "least_change_taken_as_resolved": "4%"}, "mean coordination number": {"bar": "missed, with an error in a change of 13% (15% among films), against a bar of 10% and 69% for predicting no change", "least_change_taken_as_resolved": "17%"}}, "failed": {"Tauc gap, between like materials": "an error in a change of 29%, against a bar of 9% and 24% for predicting no change"}}, "atoms_in_the_cell": {"As": 38, "S": 6, "Se": 54}, "density_g_per_cm3": 4.321, "youngs_modulus_gpa": 14.692, "mean_coordination": 2.388, "mean_bond_length_angstrom": 2.416, "formation_energy_ev_per_atom": -0.032, "static_dielectric_constant": 10.595, "refractive_index": 2.841, "tauc_gap_ev": 1.598, "bulk_modulus_gpa": 13.928, "shear_modulus_gpa": 5.548, "electronic_dielectric_constant": 7.767, "hse06_gap_between_levels_at_gamma_ev": 1.717, "failures": [], "structure_from_the_learned_potential": {"cubic_cell_side_angstrom": 14.163, "positions_angstrom": {"As": [[6.731, 11.805, 6.193], [11.428, 12.924, 4.638], [3.965, 6.934, 9.613], [13.241, 11.34, 0.268], [10.549, 5.621, 6.715], [9.726, 4.327, 13.722], [4.136, 1.31, 10.901], [1.575, 9.313, 8.018], [13.915, 13.601, 13.642], [10.353, 3.077, 6.836], [5.942, 12.072, 11.779], [2.072, 8.952, 2.56], [6.907, 4.215, 7.078], [0.944, 4.618, 3.673], [11.83, 10.405, 11.507], [12.873, 9.169, 2.81], [8.097, 12.123, 2.984], [5.065, 13.775, 9.354], [9.91, 8.471, 3.447], [7.722, 9.493, 8.26], [7.732, 1.52, 10.032], [13.78, 0.603, 2.576], [9.416, 7.693, 10.578], [3.067, 0.368, 6.922], [13.218, 14.096, 9.412], [11.891, 4.952, 1.981], [12.758, 11.679, 7.362], [1.036, 2.965, 6.684], [13.136, 7.108, 9.268], [7.426, 6.078, 2.102], [4.436, 2.318, 0.422], [11.243, 2.91, 10.948], [6.888, 1.463, 2.578], [5.863, 8.077, 11.992], [5.451, 8.324, 4.077], [3.686, 11.093, 5.859], [3.462, 5.509, 6.147], [8.414, 0.79, 12.321]], "S": [[12.381, 0.428, 0.799], [0.278, 7.581, 2.25], [3.319, 3.959, 1.554], [13.792, 3.674, 2.086], [11.614, 5.479, 8.759], [11.83, 8.299, 4.666]], "Se": [[8.316, 6.196, 7.41], [8.068, 13.434, 5.01], [10.485, 11.69, 2.809], [6.178, 6.309, 10.374], [2.878, 12.91, 8.702], [3.484, 11.228, 0.045], [4.885, 14.049, 12.714], [6.762, 2.959, 0.676], [9.206, 6.178, 3.737], [1.474, 10.078, 5.74], [4.494, 7.406, 7.28], [4.262, 9.169, 10.484], [14.014, 10.617, 9.145], [12.704, 2.268, 9.101], [4.548, 0.814, 2.282], [4.701, 10.594, 3.69], [3.056, 5.562, 12.282], [8.075, 13.919, 1.369], [8.548, 6.452, 14.16], [14.072, 5.33, 10.632], [0.959, 6.697, 12.239], [14.019, 13.758, 7.132], [7.697, 11.924, 8.402], [10.046, 3.317, 1.708], [10.767, 0.917, 3.692], [13.632, 12.608, 3.724], [2.609, 9.07, 0.159], [12.019, 5.05, 13.727], [1.471, 14.067, 1.128], [6.747, 8.416, 2.032], [10.061, 9.077, 8.686], [11.311, 8.072, 11.975], [5.897, 2.904, 10.753], [14.015, 10.129, 12.498], [7.92, 9.334, 11.597], [5.505, 4.63, 5.146], [2.014, 2.57, 4.507], [11.214, 12.861, 8.81], [3.162, 13.218, 4.9], [5.817, 11.017, 13.984], [5.449, 0.764, 7.29], [2.874, 3.994, 7.93], [10.806, 0.723, 11.847], [11.872, 2.614, 4.935], [8.301, 12.595, 11.802], [11.172, 8.274, 1.368], [13.792, 4.757, 5.763], [11.042, 11.575, 13.499], [8.284, 2.912, 5.621], [7.878, 9.691, 5.813], [3.795, 5.747, 0.348], [3.436, 7.148, 3.343], [9.096, 3.492, 9.921], [0.45, 7.296, 7.326]]}}, "structure_relaxed_by_dft": {"cubic_cell_side_angstrom": 14.107, "positions_angstrom": {"As": [[6.563, 11.993, 6.091], [11.259, 13.036, 4.709], [3.969, 6.704, 9.707], [13.336, 11.098, 0.328], [10.559, 5.733, 6.774], [9.745, 4.578, 13.49], [4.063, 1.131, 10.912], [1.475, 9.299, 8.031], [14.061, 13.392, 13.754], [10.327, 3.16, 6.79], [6.008, 11.938, 11.727], [2.094, 8.874, 2.502], [6.874, 4.358, 7.026], [1.132, 4.49, 3.3], [11.749, 10.364, 11.5], [12.912, 9.035, 2.912], [8.08, 12.137, 2.866], [4.905, 13.541, 9.255], [9.93, 8.193, 3.622], [7.648, 9.707, 8.151], [7.581, 1.496, 9.881], [13.739, 0.605, 2.664], [9.249, 7.717, 10.452], [2.814, 0.346, 6.833], [13.147, 0.028, 9.428], [11.907, 4.721, 1.96], [12.533, 11.725, 7.278], [0.926, 3.068, 6.42], [13.121, 7.091, 9.467], [7.366, 6.047, 2.159], [4.472, 2.223, 0.517], [11.072, 2.982, 10.847], [7.177, 1.576, 2.425], [5.834, 7.966, 12.133], [5.415, 8.329, 4.198], [3.572, 11.028, 5.831], [3.417, 5.584, 6.13], [8.323, 0.772, 12.176]], "S": [[12.396, 0.21, 0.882], [0.327, 7.477, 2.164], [3.55, 3.982, 1.682], [13.882, 3.578, 1.731], [11.443, 5.594, 8.923], [11.919, 8.001, 4.72]], "Se": [[8.296, 6.36, 7.24], [7.853, 13.593, 4.779], [10.453, 11.6, 2.977], [6.184, 6.162, 10.558], [2.647, 12.823, 8.592], [3.528, 11.224, 0.068], [5.116, 13.987, 12.716], [6.775, 2.994, 0.493], [9.274, 5.846, 3.632], [1.41, 9.891, 5.7], [4.584, 7.281, 7.423], [4.087, 8.906, 10.679], [13.795, 10.605, 9.039], [12.657, 2.378, 9.091], [4.849, 0.825, 2.429], [4.633, 10.556, 3.682], [3.001, 5.135, 12.29], [8.253, 13.882, 1.199], [8.45, 6.577, 0.052], [13.949, 5.206, 10.78], [0.945, 6.39, 12.471], [13.806, 13.802, 7.078], [7.712, 12.14, 8.221], [10.071, 3.162, 1.293], [10.711, 1.042, 3.589], [13.523, 12.63, 3.996], [2.541, 9.108, 0.092], [12.036, 5.281, 13.723], [1.573, 13.95, 1.375], [6.901, 8.436, 2.281], [9.946, 9.219, 8.646], [11.104, 8.024, 11.916], [5.701, 2.832, 10.662], [13.96, 9.941, 12.392], [7.81, 9.299, 11.631], [5.451, 4.692, 5.096], [2.116, 2.499, 4.382], [11.135, 12.892, 8.896], [2.985, 13.123, 4.837], [5.858, 10.865, 13.922], [5.222, 0.753, 7.289], [2.732, 3.978, 7.799], [10.728, 0.762, 11.703], [11.812, 2.766, 4.806], [8.361, 12.497, 11.688], [11.109, 8.325, 1.491], [13.9, 4.939, 5.336], [11.163, 11.617, 13.496], [8.234, 2.967, 5.634], [7.765, 9.877, 5.723], [3.993, 5.6, 0.215], [3.528, 7.098, 3.217], [8.924, 3.469, 9.72], [0.402, 7.206, 7.482]]}}, "run_times": ["melt and quench on a learned NEP in LAMMPS, and an anneal on PET-MAD-S 1.6, 6 runs (98 to 102 atoms): 740 to 1,460 s each on 4 vCPUs (AMD EPYC, Intel Xeon).", "r²SCAN+rVV10 relaxation in VASP, 6 runs (98 to 102 atoms): 590 to 2,590 s each on 16 vCPUs (AMD EPYC, Intel Xeon).", "r²SCAN response to a field in VASP, 4 runs (98 to 102 atoms): 1,636 to 4,001 s each on 16 vCPUs (AMD EPYC).", "r²SCAN+rVV10 force constants in VASP, 4 runs (98 to 102 atoms): 665 to 765 s each on 16 vCPUs (AMD EPYC).", "r²SCAN+rVV10 elastic constants in VASP, 6 runs (98 to 102 atoms): 695 to 1,268 s each on 16 vCPUs (AMD EPYC, Intel Xeon).", "HSE06 levels in VASP, 4 runs (98 to 102 atoms): 170 to 254 s each on 16 vCPUs (AMD EPYC, Intel Xeon).", "r²SCAN optical spectrum in VASP, 4 runs (98 to 102 atoms): 418 to 776 s each on 16 vCPUs (AMD EPYC, Intel Xeon)."]}